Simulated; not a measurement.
{"formula": "ZrCo4In", "space_group": "F-43m", "property": "relaxed structure and formation energy", "method": {"name": "r²SCAN", "program": "dft", "known_error": "On magnetic metals in our tests, it missed measured formation enthalpies by 0.08 eV per atom and volumes by 2% on average. Its competing phases and elements may have used one too. Put on one zero, their energies agreed within 0.13 meV per atom in nine of ten, but about one magnetic run in fifty ended in another state."}, "notes": ["A learned potential took the relaxation's first steps, and DFT finished it. No distortion of lower symmetry was looked for, except any that an order of spins or orbitals brings, so the crystal may be unstable against one.", "The hull is built from a list of measured and predicted phases of these elements, in the same method. Most of those were relaxed by a learned potential and then loosely by DFT, which in a few left the potential's cell as it was.", "In our tests the cohesive energies of 22 transition metals missed by 0.4 eV per atom on average, and a compound carries its elements' errors in proportion.", "The states at the Fermi level are averaged over about 0.1 eV.", "The formation energy is relative to ω-Zr (lower in r²SCAN than its usual form), ferromagnetic fcc Co (lower in r²SCAN than its usual form) and tetragonal In.", "Our list of phases has no other structure of this formula, so none was compared.", "r²SCAN puts the magnetic metals Cr, Fe and Co too low in energy beside many of their compounds, so one that has been made can seem unstable, most of all where that element is among its competing phases. In our tests, the formation energies of CoSb, Co₂P, Zr₂Co, HfCo₂, FeGe, FeSi and Cr₃Si lay about 0.1 to 0.2 eV per atom above measured ones, but those of Pt's alloys with Cr or Fe (CrPt₃, FePt, FePt₃ and Fe₃Pt) lay about as far below.", "r²SCAN can give a metal moments that are too large, or that the real one lacks, and can choose the wrong order."], "values": {"formation_energy_eV_per_atom": -0.165, "energy_above_hull_meV_per_atom": 37, "cohesive_energy_eV_per_atom": 4.66, "band_gap_eV": 0.0, "states_at_fermi_level_per_eV_per_atom": 1.37, "unenhanced_sommerfeld_coefficient_mJ_per_K2_per_mol_of_atoms": 3.24, "density_g_per_cm3": 8.75, "volume_Å3_per_atom": 13.98, "magnetic_order": "ferromagnetic", "kind_of_order_is_decided_in_this_method": true, "net_moment_μB_per_formula_unit": 6.52, "dimensions_of_bonding": 3, "is_polar": false, "nearest_neighbours_Å": {"Co–Co": 2.43, "Co–In": 2.88, "Zr–Co": 2.88}, "neighbours": {"Zr": "12 Co at 2.88 Å and 4 In at 3.01 Å", "Co": "6 Co (3 at 2.43 and 3 at 2.48 Å), 3 Zr at 2.88 Å and 3 In at 2.88 Å [icosahedron]", "In": "12 Co at 2.88 Å and 4 Zr at 3.01 Å"}, "lowest_mixture_of_other_formulas": [{"formula": "Co2ZrIn", "space_group": "Fm-3m", "share_of_atoms": 0.667, "formation_energy_eV_per_atom": -0.304, "structure_is_from": "the Materials Project"}, {"formula": "Co", "share_of_atoms": 0.333}], "energy_above_that_mixture_meV_per_atom": 37}, "structure": {"cell": {"a": 6.949}, "sites": [["Zr", "4a", 0, 0, 0], ["Co", "16e", 0.6262, 0.6262, 0.6262], ["In", "4c", 0.25, 0.25, 0.25]], "relaxed_in": "r²SCAN", "before_relaxation": {"source": "a calculated one from the Alexandria database", "space_group": "F-43m", "cell": {"a": 6.913}, "sites": [["Zr", "4a", 0, 0, 0], ["Co", "16e", 0.6247, 0.6247, 0.6247], ["In", "4c", 0.25, 0.25, 0.25]]}}, "notes_on_the_results": {"notes": ["The relaxed crystal is itself among the listed phases, one built by analogy with a form of ZrNi₄In."]}, "run_times": {"relaxation_and_ground_state": ["The learned potential PET-OMat, first guess at the structure, which DFT may not use (6 atoms): 11 s on 4 vCPUs (Intel Xeon).", "r²SCAN single point, 2 runs (6 atoms, spin-polarised): 13 s (5×5×5 k-mesh) and 25 s (8×8×8 k-mesh, light settings) on 4 vCPUs (AMD EPYC).", "r²SCAN relaxation (6 atoms, 8×8×8 k-mesh, spin-polarised, 7 steps): 25 s on 4 vCPUs (AMD EPYC).", "r²SCAN relaxation, 4 runs (spin-polarised): from 10 s (6 atoms, 432 k-points, 2 steps) to 47 s (12 atoms, 256 k-points, 10 steps) on 16 vCPUs (AMD EPYC), summing to 98 s.", "r²SCAN single point, 9 runs: from 6 s (6 atoms, 8×8×8 k-mesh, light settings) to 42 s (12 atoms, 256 k-points, spin-polarised, light settings) on 4 vCPUs (AMD EPYC), summing to 3.3 min.", "r²SCAN single point, 2 runs (12 atoms, spin-polarised): 19 s (512 k-points) and 20 s (256 k-points, light settings) on 16 vCPUs (AMD EPYC).", "r²SCAN single point with band energies (6 atoms, 1,024 k-points, bands at 108 k-points, spin-polarised): 31 s on 4 vCPUs (AMD EPYC).", "Together these used 57 vCPU-minutes."]}}